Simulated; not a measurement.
{"formula": "C15H11Cl2NO4", "space_group": "P-1", "property": "refractive index and optical absorption", "method": {"name": "r²SCAN+rVV10 by independent particles, moved to HSE06's gap, without excitons, local fields, phonons or spin–orbit coupling", "program": "dft", "known_error": "In our tests on three crystals of molecules or rare-gas atoms the refractive index was 6 to 9% too high, partly because their relaxed cells are denser than the measured ones."}, "notes": ["Local fields, which are strong in a molecule or a molecular ion, would lower the index most along its bonds, and can halve the birefringence, though they hardly changed a carbonate's.", "The onsets rest on HSE06's gap, which is too narrow in such crystals, and leave out excitons, which lower a real edge and so take back much of that error, or reverse it. In our two tests, that gap lay 0.3 and 0.4 eV above the measured edge of absorption.", "Coordinates of k are in the reciprocal axes of the conventional cell."], "caution": "The crystal's structure or ground state is in some doubt; see the notes after the results.", "values": {"refractive_index_at_long_wavelengths": 1.78, "electronic_permittivity": 3.18, "refractive_index_at_589_nm": 1.84, "refractive_index_at_589_nm_by_polarisation": {"at 29° from a": 1.68, "at 31° from c": 1.83, "at 11° from b": 1.98}, "birefringence_at_long_wavelengths": 0.259, "birefringence_at_589_nm": 0.299, "abbe_number": 19, "onset_of_direct_absorption_at_1_per_μm_eV": 3.19, "onset_above_band_gap_eV": 0.38, "onset_of_direct_absorption_at_10_per_μm_eV": 4.38, "direct_absorption_at_589_nm_per_μm": 0, "efficiency_of_an_ideal_solar_cell_0.5_μm_thick_by_direct_absorption_percent": 2.4}, "structure": {"cell": {"a": 7.2, "b": 8.56, "c": 11.932, "alpha": 77.4, "beta": 82.74, "gamma": 83.31}, "sites": [["C", "2i", 0.0355, 0.275, 0.1528], ["C", "2i", 0.0415, 0.5674, 0.8553], ["C", "2i", 0.0831, 0.8398, 0.8514], ["C", "2i", 0.2012, 0.5563, 0.5681], ["C", "2i", 0.222, 0.7176, 0.5603], ["C", "2i", 0.2305, 0.5233, 0.8679], ["C", "2i", 0.2638, 0.4891, 0.4724], ["C", "2i", 0.2738, 0.8014, 0.865], ["C", "2i", 0.3039, 0.8087, 0.4587], ["C", "2i", 0.3446, 0.6412, 0.8728], ["C", "2i", 0.3452, 0.5767, 0.3705], ["C", "2i", 0.3651, 0.7389, 0.3633], ["C", "2i", 0.3987, 0.9286, 0.872], ["C", "2i", 0.4503, 0.8299, 0.2511], ["C", "2i", 0.4719, 0.0139, 0.7514], ["H", "2i", 0.1376, 0.483, 0.6459], ["H", "2i", 0.1839, 0.242, 0.1592], ["H", "2i", 0.1731, 0.7725, 0.6337], ["H", "2i", 0.2869, 0.3991, 0.8753], ["H", "2i", 0.3163, 0.9352, 0.4538], ["H", "2i", 0.3145, 0.0163, 0.9166], ["H", "2i", 0.3602, 0.0414, 0.6937], ["H", "2i", 0.3937, 0.5209, 0.2978], ["H", "2i", 0.421, 0.067, 0.2861], ["H", "2i", 0.4919, 0.6086, 0.8853], ["H", "2i", 0.4826, 0.1625, 0.9869], ["O", "2i", 0.1821, 0.2398, 0.5728], ["O", "2i", 0.2879, 0.2639, 0.3923], ["O", "2i", 0.4425, 0.137, 0.0695], ["O", "2i", 0.4607, 0.7711, 0.1656], ["N", "2i", 0.2433, 0.3188, 0.4797], ["Cl", "2i", 0.0123, 0.9618, 0.1622], ["Cl", "2i", 0.1053, 0.5769, 0.1508]], "relaxed_in": "r²SCAN+rVV10", "starting_structure": "a measured one from the Crystallography Open Database"}, "ground_state": {"method": "r²SCAN+rVV10", "program": "dft", "energy_above_hull_meV_per_atom": 368, "magnetic_order": "none"}, "notes_on_the_results": {"notes": ["Every transition is moved up by 0.88 eV, which makes the least direct gap 2.85 eV, as in HSE06. The band gap in HSE06 is 2.82 eV, and without phonons nothing is absorbed between the two.", "The transition across r²SCAN+rVV10's least direct gap, at the zone-boundary point k = (0.5, 0, 0.5), is forbidden or nearly so: its Kane energy 2|p|²/m is under 0.01 eV. The first transition at that point whose mean Kane energy is 1 eV or more lies 2.46 eV higher.", "Direct absorption that is under 1 per μm, but can still matter in a thick piece, begins at the least direct gap of 2.85 eV.", "Some polarisation reaches 1 per μm at 3.00 eV, and at 3.95 eV all of them do, a spread of 0.95 eV. The first polarisation lies at 26° from c and the last at 47° from b, 47° apart. In between, the strongest absorption falls back to 0.27 per μm, at 3.65 eV.", "Up to 10 eV, the mean ε₂, smoothed by 0.1 eV, has peaks of 2.0 at 4.7 eV, 5.7 at 5.7 eV and 1.5 at 7.0 eV.", "Sunlight (AM1.5G) offers 3.0 mA/cm² above the band gap of 2.82 eV, of which a film 500 nm thick on a mirror, with no reflection at its front, absorbs 1.1. With only the radiative loss of a perfect absorber with that gap, a film's efficiency would be 2.4%.", "The remaining notes are on the crystal's structure and ground state.", "Its volume ends 6% smaller than in the measured structure from which it began. The calculation leaves out thermal and zero-point expansion.", "In our tests on crystals of molecules, so narrow a gap in r²SCAN+rVV10 was typically 25 to 40% narrower than HSE06's, which may itself be too narrow."]}, "run_times": {"this_property": ["HSE06 single point with band energies (66 atoms, 12 k-points, bands at 6 k-points): 56 s on 32 vCPUs (Intel Xeon).", "r²SCAN+rVV10 single point with independent-particle optics (66 atoms, 24 k-points, 280 bands, k·p interpolation between the k-points): 1.7 min on 16 vCPUs (Intel Xeon).", "r²SCAN+rVV10 single point with independent-particle optics (66 atoms, 24 k-points, 1 k-point for the optics, 87 empty bands): 67 s on 16 vCPUs (Intel Xeon).", "Together these used 75 vCPU-minutes."]}}